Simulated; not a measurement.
{"formula": "Ge2As2Te5", "space_group": "P-3m1", "property": "point defect", "of": {"defect": "Te vacancy", "site": ["Te", "2d", "1/3", "2/3", 0.4103]}, "method": {"name": "HSE06 supercell at one k-point, with the atoms held where r²SCAN+rVV10 left them after a search in PBEsol, and corrected for its size", "program": "VASP 6.6.1, with our DFT code for the band gap and the permittivities, and pydefect 0.10.1 for the correction", "known_error": "Seven anion vacancies' levels were 0.5 eV from measured ones on average."}, "notes": ["The remaining notes are on the crystal's structure and ground state.", "The ground state's two gaps alone don't show whether spin–orbit coupling has inverted the bands.", "With spin–orbit coupling a gap in r²SCAN+rVV10 is usually too narrow, unless the bands are inverted, so it needn't be nearer the real one than the gap without."], "caution": "Some of these results are doubtful; see the notes after them.", "structure": {"cell": {"a": 4.117, "c": 16.731}, "sites": [["Ge", "2d", "1/3", "2/3", 0.1054], ["As", "2c", 0, 0, 0.3182], ["Te", "1a", 0, 0, 0], ["Te", "2d", "1/3", "2/3", 0.4103], ["Te", "2d", "1/3", "2/3", 0.7925]], "relaxed_in": "r²SCAN+rVV10", "starting_structure": "a calculated one from the Materials Project"}, "values": {"host_band_gap_eV": 0.48, "stable_charges": [2, 1, 0], "further_charges_may_be_stable": true, "transition_levels": [{"charges": "+2/+1", "above_valence_band_eV": 0.04, "below_conduction_band_eV": 0.44}, {"charges": "+1/0", "above_valence_band_eV": 0.45, "below_conduction_band_eV": 0.03}]}, "ground_state": {"method": "r²SCAN+rVV10", "program": "our DFT code", "energy_above_hull_meV_per_atom": 30, "magnetic_order": "none"}, "notes_on_the_results": {"notes": ["Charges from +2 to 0 were calculated, in a supercell of 63 atoms whose images lie 10.9 Å apart. There, at one mean-value k-point, away from Γ, VASP relaxed nine defect structures with PBEsol, and then, with r²SCAN+rVV10, the best at each charge that the defect held. A relaxation stops, often at its first step in the second functional, once it is predicted to gain under 4 meV more in the first or 8 meV in the second, and that gain is counted. One that runs out of steps may have up to 50 meV left. The size correction (after Kumagai and Oba) uses a static permittivity taken as 96 to over 200 by axis. In our DFT code's perturbation theory with r²SCAN a polar vibration is imaginary, at 83i cm⁻¹, perhaps only for want of k-points, and that vibration is taken as real and very soft. That functional gives this crystal a direct gap of only 0.40 eV, so the permittivity is a rough one, from a coarse k-mesh that avoids the points of high symmetry. Of three sites it is on the one that is lowest at a charge of +2, by 0.33 and 0.41 eV in PBEsol. Its other charges were started only there, and on another site its levels may differ.", "VASP then ran HSE06 on three of the defect's structures and on the perfect cell, with the atoms held. Those are the states that were stable in r²SCAN or might become so, and the hybrid hasn't tested any other charge. The valence-band top is the perfect cell's highest level, moved by r²SCAN's step from its k-point to the true top, and the gap of 0.5 eV is HSE06's by our DFT code. These values leave out spin–orbit coupling, which narrows the ground state's gap by 0.11 eV.", "As the Fermi level rises through the gap, the defect's charge goes from +2 to +1, then 0. (+2/+1) lies 0.04 eV above the valence-band top and 0.44 eV below the conduction-band bottom. (+1/0) lies 0.45 eV above the valence-band top and 0.03 eV below the conduction-band bottom. No negative state was found to be stable in the gap.", "Counting from the valence-band top, the study from r²SCAN+rVV10's energies, in the same gap, has (+2/+1) at 0.06 eV; (+1/0) at 0.35 eV.", "At a charge of +2, its 3 nearest As (at first 2.83 Å away) move about 0.25 Å outwards. At a charge of +1, with one unpaired electron and 46% of the atoms' spin on one As, its 3 nearest As (at first 2.83 Å away) move by up to 0.3 Å outwards and 0.1 Å inwards. At a charge of 0, its 3 nearest As (at first 2.83 Å away) move by up to 0.3 Å outwards and 0.4 Å inwards.", "No run was made at a negative charge, since the search stops where PBEsol shows no level of the defect's own for more electrons, so such a state isn't ruled out. That near the valence-band top, and at so high a charge, (+2/+1) may not lie in the gap at all, given the error of the correction for the cell's size.", "The remaining notes are on the crystal's structure and ground state.", "In r²SCAN+rVV10, a gap as narrow as this crystal's is often half the real one, or less."]}, "run_times": {"this_property": ["Our DFT code, r²SCAN single point, 2 runs (9 atoms): 8 s (72 k-points) and 12 s (225 k-points) on 4 vCPUs (AMD EPYC).", "Our DFT code, r²SCAN single point with band energies, 2 runs (9 atoms, 144 k-points): 7 s (bands at 101 k-points) and 8 s (bands at 96 k-points) on 16 vCPUs (AMD EPYC).", "Our DFT code, r²SCAN single point with band energies, 3 runs (9 atoms): from 8 s (98 k-points, bands at 4 k-points) to 14 s (144 k-points, bands at 36 k-points) on 4 vCPUs (AMD EPYC), summing to 34 s.", "Our DFT code, HSE06 single point with band energies, 4 runs (9 atoms, 98 k-points): from 2.8 min (bands at 7 k-points) to 5.6 min (bands at 20 k-points) on 16 vCPUs (AMD EPYC), summing to 18 min.", "Our DFT code, r²SCAN DFPT permittivity and Born charges with their ground state (9 atoms, 36 k-points): 8.5 min on 4 vCPUs (AMD EPYC).", "Our DFT code, r²SCAN DFPT Γ-point phonons with their ground state (9 atoms, 36 k-points): 7.0 min on 16 vCPUs (Intel Xeon).", "pydefect, finite-size charge corrections, 10 runs: 2 to 3 s each on 4 vCPUs (AMD EPYC), summing to 25 s.", "Its runs, timed or not, include those on the perfect crystal, and the semilocal search for the defect's structures."]}}